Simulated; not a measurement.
{"material": "Zr4Al3", "structure_type": "space group P6/mmm", "space_group": "P6/mmm (191)", "method": "Plane-wave PAW DFT, on a perfect, fully ordered crystal. r²SCAN, PBEsol and RPBE each relaxed it at 0 K within its space group, and searched its primitive cell for a lower electronic or magnetic state. Each keeps its own lattice. The main method is r²SCAN, whose lattice and moments any further method takes, with no such search. Spin–orbit coupling is left out unless it's named. The linearised Boltzmann equation was solved with harmonic phonons and their couplings from density-functional perturbation theory. It leaves out thermal expansion, anharmonicity, defects, and scattering by other electrons or by spins. A mean resistivity is that of the mean conductivity. A mean free path is the Fermi surface's ρλ over the resistivity, unless it's weighted by the current.", "lab_check": "This method missed its lab check. At room temperature the main method differed from the measured phonon-limited resistivities of 10 compounds by a factor of 1.6 on average (7 too low). Studies of one compound can differ by 70%. It differed from 16 less certain values, most of which include defects' resistance, by a factor of 1.9 on average (15 too low).", "conventional_cell_by_method": {"r²SCAN": {"a_A": 5.4431, "c_A": 5.382}, "PBEsol": {"a_A": 5.3974, "c_A": 5.3342}, "RPBE": {"a_A": 5.4832, "c_A": 5.4354}}, "primitive_cell_in_r²SCAN": {"vectors_A": [[5.4431, 0.0, 0.0], [-2.7215, 4.7138, 0.0], [0.0, 0.0, 5.382]], "fractional_sites": [["Zr", 0.0, 0.0, 0.2605], ["Zr", 0.0, 0.0, 0.7395], ["Zr", 0.3333, 0.6667, 0.5], ["Zr", 0.6667, 0.3333, 0.5], ["Al", 0.0, 0.5, 0.0], ["Al", 0.5, 0.0, 0.0], ["Al", 0.5, 0.5, 0.0]]}, "by_method": {"r²SCAN": {"resistivity_uohm_cm": {"295 K": {"along a": 29.8, "along c": 14.8, "mean": 22.2}, "373 K": {"along a": 38.6, "along c": 19.2, "mean": 28.9}, "673 K": {"along a": 72.5, "along c": 36.8, "mean": 54.8}}, "at_295_K": {"mean_free_path_nm": {"along a": 7.31, "along c": 8.2}, "current_weighted_mean_free_path_nm": {"along a": 8.31, "along c": 8.71}}, "on_the_0_K_Fermi_surface": {"electron_phonon_coupling": 0.3, "transport_coupling": {"along a": 0.296, "along c": 0.336}, "log_mean_phonon_meV": 19.9, "squared_plasma_energy_eV2": {"along a": 10.9, "along c": 24.8}}}, "PBEsol": {"resistivity_uohm_cm": {"295 K": {"along a": 33.0, "along c": 16.2, "mean": 24.6}, "373 K": {"along a": 42.8, "along c": 21.1, "mean": 31.9}, "673 K": {"along a": 79.8, "along c": 40.1, "mean": 60.0}}, "at_295_K": {"mean_free_path_nm": {"along a": 5.69, "along c": 6.96}, "current_weighted_mean_free_path_nm": {"along a": 6.41, "along c": 7.5}}, "on_the_0_K_Fermi_surface": {"electron_phonon_coupling": 0.35, "transport_coupling": {"along a": 0.341, "along c": 0.377}, "log_mean_phonon_meV": 19.0, "squared_plasma_energy_eV2": {"along a": 11.5, "along c": 25.5}}}, "RPBE": {"resistivity_uohm_cm": {"295 K": {"along a": 34.2, "along c": 16.5, "mean": 25.2}, "373 K": {"along a": 44.3, "along c": 21.4, "mean": 32.7}, "673 K": {"along a": 83.1, "along c": 41.5, "mean": 62.3}}, "at_295_K": {"mean_free_path_nm": {"along a": 6.4, "along c": 7.27}, "current_weighted_mean_free_path_nm": {"along a": 7.2, "along c": 7.76}}, "on_the_0_K_Fermi_surface": {"electron_phonon_coupling": 0.305, "transport_coupling": {"along a": 0.302, "along c": 0.333}, "log_mean_phonon_meV": 18.7, "squared_plasma_energy_eV2": {"along a": 9.86, "along c": 22.4}}}, "r²SCAN with spin–orbit coupling": {"resistivity_uohm_cm": {"295 K": {"along a": 29.9, "along c": 14.8, "mean": 22.3}, "373 K": {"along a": 38.8, "along c": 19.4, "mean": 29.1}, "673 K": {"along a": 72.8, "along c": 37.1, "mean": 55.1}}, "at_295_K": {"mean_free_path_nm": {"along a": 7.31, "along c": 8.18}, "current_weighted_mean_free_path_nm": {"along a": 8.33, "along c": 8.69}}, "on_the_0_K_Fermi_surface": {"electron_phonon_coupling": 0.3, "transport_coupling": {"along a": 0.297, "along c": 0.336}, "log_mean_phonon_meV": 19.9, "squared_plasma_energy_eV2": {"along a": 10.9, "along c": 24.7}}}}, "mean_resistivity_at_295_K": {"range_across_methods_as_percent_of_their_mean": 12.0, "over_copper's_in_the_same_functional": {"r²SCAN": 13.4, "PBEsol": 15.1, "RPBE": 13.5, "r²SCAN with spin–orbit coupling": 13.5}}, "convergence_in_r²SCAN_at_295_K": {"meshes": {"electrons": [12, 12, 12], "phonons": [3, 3, 3], "scattering": [12, 12, 12]}, "compared_with": "only a scattering mesh of half the divisions", "largest_change_of_the_resistivity_along_an_axis_percent": -0.7}, "run_times": ["r²SCAN relaxation of the crystal, with a search for lower electronic states, in the DFT code (7 atoms): 54 s on 16 vCPUs (AMD EPYC).", "PBEsol relaxation of the crystal, with a search for lower electronic states, in the DFT code (7 atoms): 61 s on 32 vCPUs (AMD EPYC).", "RPBE relaxation of the crystal, with a search for lower electronic states, in the DFT code (7 atoms): 38 s on 32 vCPUs (AMD EPYC).", "r²SCAN phonons and phonon-limited resistivity, in the DFT code, 2 runs (7 atoms): 491 to 598 s each on 32 vCPUs (AMD EPYC).", "PBEsol phonons and phonon-limited resistivity, in the DFT code, 2 runs (7 atoms): 374 to 418 s each on 32 vCPUs (AMD EPYC).", "RPBE phonons and phonon-limited resistivity, in the DFT code, 2 runs (7 atoms): 393 to 409 s each on 32 vCPUs (AMD EPYC).", "r²SCAN with spin–orbit coupling phonons and phonon-limited resistivity, in the DFT code, 2 runs (7 atoms): 2,324 to 2,690 s each on 32 vCPUs (AMD EPYC)."]}